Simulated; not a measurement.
{"formula": "Mn2(CO3)3", "space_group": "P1", "property": "electric field gradients and quadrupole couplings", "method": {"name": "r²SCAN+U (U = 1.7 eV on Mn)", "program": "dft", "known_error": "In our tests on 74 crystals, none a known magnet or with a U, 83 quadrupole couplings lay typically 10% from the measured ones, but small ones can be far off, and in four salts with nearly degenerate d orbitals Fe's Mössbauer splittings were mostly 1.6 to 3 times too large."}, "notes": ["The gradients are for atoms at rest. Vzz is the tensor's principal value of largest size. A coupling is the size of eQVzz/h, for the isotope's tabulated quadrupole moment Q (Stone, IAEA, INDC(NDS)-0833, 2021). A site's number counts its element's sites in the structure's order.", "The gradients are those of the magnetic state, whose order, uneven filling of the orbitals or slight distortion can give a site a gradient or an asymmetry that the structure's symmetry forbids. Where it makes a site's atoms differ, the largest is given. An NQR line leaves out the hyperfine field of that order, which would split it.", "The remaining notes are on the crystal's structure and ground state.", "In our tests on oxides, the gap in r²SCAN with a U missed measured ones by 0.5 eV on average, and was about as often too wide as too narrow.", "r²SCAN+U can choose the wrong magnetic order, or give one to a crystal that really has none."], "caution": "Some of these results are doubtful; see the notes after them.", "values": {"sites": {"Mn1": {"Vzz_1e21_V_per_m2": -4.59, "asymmetry": 0.85, "Vzz_axis": "towards a neighbouring O", "isotope": "55Mn", "quadrupole_coupling_size_MHz": 36.6, "highest_NQR_line_MHz": 9.92}, "Mn2": {"Vzz_1e21_V_per_m2": -1.56, "asymmetry": 0.39, "Vzz_axis": "at 85° to its shortest bond (to O)", "isotope": "55Mn", "quadrupole_coupling_size_MHz": 12.5, "highest_NQR_line_MHz": 3.64}, "Mn3": {"Vzz_1e21_V_per_m2": 2.54, "asymmetry": 0.09, "Vzz_axis": "at 88° to its shortest bond (to O)", "isotope": "55Mn", "quadrupole_coupling_size_MHz": 20.3, "highest_NQR_line_MHz": 6.08}, "Mn4": {"Vzz_1e21_V_per_m2": 2.6, "asymmetry": 0.23, "Vzz_axis": "at 77° to its shortest bond (to O)", "isotope": "55Mn", "quadrupole_coupling_size_MHz": 20.8, "highest_NQR_line_MHz": 6.17}, "C1": {"Vzz_1e21_V_per_m2": 2.47, "asymmetry": 0.7}, "C2": {"Vzz_1e21_V_per_m2": 2.53, "asymmetry": 0.21}, "C3": {"Vzz_1e21_V_per_m2": 2.52, "asymmetry": 0.24}, "C4": {"Vzz_1e21_V_per_m2": 2.46, "asymmetry": 0.24}, "C5": {"Vzz_1e21_V_per_m2": 2.61, "asymmetry": 0.32}, "C6": {"Vzz_1e21_V_per_m2": 2.63, "asymmetry": 0.18}, "O1": {"Vzz_1e21_V_per_m2": 9.59, "asymmetry": 0.9, "isotope": "17O", "quadrupole_coupling_size_MHz": 5.94, "highest_NQR_line_MHz": 1.6}, "O2": {"Vzz_1e21_V_per_m2": 10.5, "asymmetry": 0.52, "isotope": "17O", "quadrupole_coupling_size_MHz": 6.53, "highest_NQR_line_MHz": 1.87}, "O3": {"Vzz_1e21_V_per_m2": 12.8, "asymmetry": 0.04, "isotope": "17O", "quadrupole_coupling_size_MHz": 7.93, "highest_NQR_line_MHz": 2.38}, "O4": {"Vzz_1e21_V_per_m2": 11.8, "asymmetry": 0.3, "isotope": "17O", "quadrupole_coupling_size_MHz": 7.3, "highest_NQR_line_MHz": 2.15}, "O5": {"Vzz_1e21_V_per_m2": 12.3, "asymmetry": 0.41, "isotope": "17O", "quadrupole_coupling_size_MHz": 7.63, "highest_NQR_line_MHz": 2.22}, "O6": {"Vzz_1e21_V_per_m2": 12.2, "asymmetry": 0.42, "isotope": "17O", "quadrupole_coupling_size_MHz": 7.58, "highest_NQR_line_MHz": 2.2}, "O7": {"Vzz_1e21_V_per_m2": 12.5, "asymmetry": 0.43, "isotope": "17O", "quadrupole_coupling_size_MHz": 7.73, "highest_NQR_line_MHz": 2.24}, "O8": {"Vzz_1e21_V_per_m2": 13.3, "asymmetry": 0.52, "isotope": "17O", "quadrupole_coupling_size_MHz": 8.21, "highest_NQR_line_MHz": 2.35}, "O9": {"Vzz_1e21_V_per_m2": 13.4, "asymmetry": 0.64, "isotope": "17O", "quadrupole_coupling_size_MHz": 8.32, "highest_NQR_line_MHz": 2.34}, "O10": {"Vzz_1e21_V_per_m2": 12.5, "asymmetry": 0.4, "isotope": "17O", "quadrupole_coupling_size_MHz": 7.73, "highest_NQR_line_MHz": 2.25}, "O11": {"Vzz_1e21_V_per_m2": 12.3, "asymmetry": 0.26, "isotope": "17O", "quadrupole_coupling_size_MHz": 7.61, "highest_NQR_line_MHz": 2.25}, "O12": {"Vzz_1e21_V_per_m2": 12.4, "asymmetry": 0.05, "isotope": "17O", "quadrupole_coupling_size_MHz": 7.68, "highest_NQR_line_MHz": 2.3}, "O13": {"Vzz_1e21_V_per_m2": 12.4, "asymmetry": 0.32, "isotope": "17O", "quadrupole_coupling_size_MHz": 7.65, "highest_NQR_line_MHz": 2.25}, "O14": {"Vzz_1e21_V_per_m2": 8.89, "asymmetry": 0.46, "isotope": "17O", "quadrupole_coupling_size_MHz": 5.5, "highest_NQR_line_MHz": 1.59}, "O15": {"Vzz_1e21_V_per_m2": 10.2, "asymmetry": 0.33, "isotope": "17O", "quadrupole_coupling_size_MHz": 6.32, "highest_NQR_line_MHz": 1.86}, "O16": {"Vzz_1e21_V_per_m2": 13.2, "asymmetry": 0.5, "isotope": "17O", "quadrupole_coupling_size_MHz": 8.16, "highest_NQR_line_MHz": 2.34}, "O17": {"Vzz_1e21_V_per_m2": 12.2, "asymmetry": 0.64, "isotope": "17O", "quadrupole_coupling_size_MHz": 7.57, "highest_NQR_line_MHz": 2.13}, "O18": {"Vzz_1e21_V_per_m2": 12.0, "asymmetry": 0.3, "isotope": "17O", "quadrupole_coupling_size_MHz": 7.44, "highest_NQR_line_MHz": 2.19}}}, "structure": {"cell": {"a": 7.558, "b": 7.527, "c": 7.578, "alpha": 105.7, "beta": 107.65, "gamma": 106.72}, "sites": [["Mn", "1a", 0, 0, 0], ["Mn", "1a", 0.0531, 0.5209, 0.3805], ["Mn", "1a", 0.3933, 0.0662, 0.5427], ["Mn", "1a", 0.5145, 0.3849, 0.0631], ["C", "1a", 0.1368, 0.9335, 0.7486], ["C", "1a", 0.3191, 0.4298, 0.6804], ["C", "1a", 0.4176, 0.6775, 0.3222], ["C", "1a", 0.6785, 0.3168, 0.4277], ["C", "1a", 0.7568, 0.1692, 0.9542], ["C", "1a", 0.9371, 0.7698, 0.1555], ["O", "1a", 0.0013, 0.7947, 0.7526], ["O", "1a", 0.1225, 0.8925, 0.2062], ["O", "1a", 0.1982, 0.8982, 0.6067], ["O", "1a", 0.208, 0.1126, 0.8945], ["O", "1a", 0.261, 0.5564, 0.625], ["O", "1a", 0.2364, 0.5419, 0.2565], ["O", "1a", 0.268, 0.2542, 0.5482], ["O", "1a", 0.4265, 0.4887, 0.8673], ["O", "1a", 0.4795, 0.857, 0.4443], ["O", "1a", 0.5379, 0.2632, 0.2527], ["O", "1a", 0.5423, 0.6273, 0.2605], ["O", "1a", 0.5989, 0.2089, 0.8923], ["O", "1a", 0.6313, 0.2556, 0.5551], ["O", "1a", 0.8027, 0.808, 0.0395], ["O", "1a", 0.7905, 0.0512, 0.8245], ["O", "1a", 0.8633, 0.4275, 0.4855], ["O", "1a", 0.8789, 0.2361, 0.1385], ["O", "1a", 0.8858, 0.6219, 0.2053]], "relaxed_in": "r²SCAN+U (U = 1.7 eV on Mn)", "starting_structure": "a calculated one from the Materials Project"}, "ground_state": {"method": "r²SCAN+U", "program": "dft", "energy_above_hull_meV_per_atom": 70, "magnetic_order": "antiferromagnetic"}, "notes_on_the_results": {"notes": ["By Löwdin's projections, Mn1's d orbitals hold 5.01 electrons, and dxy + dx²−y² − (dxz + dyz)/2 − dz² is −0.31, with z along the axis of Vzz; Mn3's d orbitals hold 4.96 electrons, and dxy + dx²−y² − (dxz + dyz)/2 − dz² is −0.30, with z along the axis of Vzz; Mn4's d orbitals hold 4.96 electrons, and dxy + dx²−y² − (dxz + dyz)/2 − dz² is −0.30, with z along the axis of Vzz. These counts move charge from anions to cations, so they compare only between sites with like neighbours, and to about 0.03 electron. A positive imbalance makes Vzz more positive, but uneven p orbitals, which aren't counted, often outweigh it.", "Where the asymmetry is near 1, Vzz's sign and axis say little.", "The remaining notes are on the crystal's structure and ground state.", "The crystal's relaxation moved far from the starting structure.", "The electrons with a U may settle in several states, and this is the lowest that a search found in this cell."]}, "run_times": {"this_property": ["r²SCAN+U single point with electric field gradients (56 atoms, 64 k-points, spin-polarised): 4.5 min on 16 vCPUs (AMD EPYC).", "r²SCAN+U single point (56 atoms, 64 k-points, spin-polarised): 7.5 min on 16 vCPUs (AMD EPYC).", "Together these used 3.2 vCPU-hours."]}}